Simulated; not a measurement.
{"material": "amorphous La₀.₉Hf₀.₁O₀.₉₄N₀.₄ on 4H-SiC", "family": "amorphous insulators on GaN and silicon carbide", "design": {"channel": "4H-SiC", "host": "La", "guest": "Hf", "share": 0.1, "nitrogen": 0.3}, "what": "one periodic stack of amorphous La₀.₉Hf₀.₁O₀.₉₄N₀.₄ and 4H-SiC(0001), with two interfaces", "formula": "Hf4La35C120H24N19O44Si120", "method": "Quenched from the melt with the learned potential PET-MAD, and partly relaxed in r²SCAN with the channel's inner planes held. The barriers use this stack's line-up, HSE06 edges for the channel, and dielectric-dependent PBE0 edges for the vibrating glass. The channel is two mirrored halves, whose backs are capped with hydrogen and face each other across a gap.", "check_against_measurements": {"summary": "Barriers for holes were compared with 18 photoemission values from three groups, mostly of simple oxides on GaN. A change of insulator within one group's values was 0.63 eV off, against 1.03 eV for predicting no change, but among the metal oxides alone it was hardly better than predicting no change. Barriers for electrons failed the same check (1.6 eV off, no better than no change), and oxynitrides, the interface's own dipole and the other properties are unchecked.", "properties": {"barrier for holes": {"bar": "missed, with an error in a change of 0.63 eV, where 0.5 was allowed and predicting no change gives 1.03", "least_change_taken_as_resolved": "0.65 eV"}}, "failed": {"barrier for electrons": "an error in a change of 1.63 eV, against a bar of 0.50 and 1.60 for predicting no change"}}, "known_limit": "Against 12 measured cases on GaN and SiC, ten of this method's conduction edges were within about 0.8 eV, as often high as low. MgO's was about 3 eV too low, and that of an oxide of Al and Ti 1.5 eV too high. So a change in the barrier for electrons between insulators was no better than predicting none.", "caveats": ["By our own rule, a cell is partly crystallised if its cations' strongest Bragg peak is over half a perfect crystal's. Glassy ones have 0.15 to 0.4 of it, and some lie between.", "The hybrid's gaps of these glasses can miss those of real films by about 2 eV either way. Silica's is 9.9 eV against a measured 8.9 (Afanas'ev and Stesmans, 2000), and MgO's barriers on GaN are 2.3 eV for holes and 0.1 for electrons, against a measured 1.2 and 2.8 (Supardan and colleagues, 2019)."], "quench_ps": 13.8, "partly_crystallised": false, "strongest_bragg_peak_of_the_cations": 0.285, "barriers_ev": {"electrons": -0.309, "holes": 0.253}, "r2scan_gap_at_one_k_point_ev": 1.311, "largest_force_left_ev_angstrom": 0.435, "structure_from_learned_potential": {"lattice_angstrom": [[9.228, 5.328, 0.0], [-9.228, 5.328, 0.0], [0.0, 0.0, 47.893]], "sites_fractional": [["Si", 0.9988, 0.5031, 0.5724], ["Si", 0.1654, 0.832, 0.5663], ["Si", 0.0134, 0.008, 0.5727], ["Si", 0.1696, 0.3397, 0.5726], ["Si", 0.3283, 0.6737, 0.5722], ["Si", 0.3499, 0.1585, 0.5731], ["Si", 0.5003, 0.4981, 0.5764], ["Si", 0.661, 0.8352, 0.5748], ["Si", 0.4974, 0.9998, 0.5655], ["Si", 0.6725, 0.3404, 0.5727], ["Si", 0.8397, 0.678, 0.5761], ["Si", 0.8384, 0.1668, 0.5771], ["C", 0.1631, 0.6645, 0.5571], ["C", 0.332, 0.9957, 0.5554], ["C", 0.1797, 0.1736, 0.5603], ["C", 0.3364, 0.5067, 0.5606], ["C", 0.4984, 0.8336, 0.558], ["C", 0.504, 0.3344, 0.5598], ["C", 0.6665, 0.6686, 0.5615], ["C", 0.8377, 0.0015, 0.5614], ["C", 0.6692, 0.1678, 0.5607], ["C", 0.8352, 0.507, 0.5596], ["C", 0.0014, 0.8383, 0.5583], ["C", 0.9988, 0.3335, 0.56], ["Si", 0.1657, 0.6656, 0.5185], ["Si", 0.3326, 0.9996, 0.5172], ["Si", 0.1695, 0.1684, 0.5204], ["Si", 0.3344, 0.5012, 0.5206], ["Si", 0.4999, 0.8324, 0.5188], ["Si", 0.5006, 0.3346, 0.5204], ["Si", 0.6668, 0.6666, 0.5214], ["Si", 0.8345, 0.0004, 0.5211], ["Si", 0.6682, 0.1674, 0.5198], ["Si", 0.8331, 0.5019, 0.5203], ["Si", 0.9991, 0.8335, 0.5192], ["Si", 0.9993, 0.3326, 0.5204], ["C", 0.1667, 0.5, 0.5066], ["C", 0.3333, 0.8333, 0.5066], ["C", 0.1667, 1.0, 0.5066], ["C", 0.3333, 0.3333, 0.5066], ["C", 0.5, 0.6667, 0.5066], ["C", 0.5, 0.1667, 0.5066], ["C", 0.6667, 0.5, 0.5066], ["C", 0.8333, 0.8333, 0.5066], ["C", 0.6667, 1.0, 0.5066], ["C", 0.8333, 0.3333, 0.5066], ["C", 0.0, 0.6667, 0.5066], ["C", 0.0, 0.1667, 0.5066], ["Si", 0.1667, 0.5, 0.467], ["Si", 0.3333, 0.8333, 0.467], ["Si", 0.1667, 1.0, 0.467], ["Si", 0.3333, 0.3333, 0.467], ["Si", 0.5, 0.6667, 0.467], ["Si", 0.5, 0.1667, 0.467], ["Si", 0.6667, 0.5, 0.467], ["Si", 0.8333, 0.8333, 0.467], ["Si", 0.6667, 1.0, 0.467], ["Si", 0.8333, 0.3333, 0.467], ["Si", 0.0, 0.6667, 0.467], ["Si", 0.0, 0.1667, 0.467], ["C", 0.1667, 0.6667, 0.4539], ["C", 0.3333, 0.0, 0.4539], ["C", 0.1667, 0.1667, 0.4539], ["C", 0.3333, 0.5, 0.4539], ["C", 0.5, 0.8333, 0.4539], ["C", 0.5, 0.3333, 0.4539], ["C", 0.6667, 0.6667, 0.4539], ["C", 0.8333, 0.0, 0.4539], ["C", 0.6667, 0.1667, 0.4539], ["C", 0.8333, 0.5, 0.4539], ["C", 0.0, 0.8333, 0.4539], ["C", 0.0, 0.3333, 0.4539], ["Si", 0.1667, 0.6667, 0.4145], ["Si", 0.3333, 0.0, 0.4145], ["Si", 0.1667, 0.1667, 0.4145], ["Si", 0.3333, 0.5, 0.4145], ["Si", 0.5, 0.8333, 0.4145], ["Si", 0.5, 0.3333, 0.4145], ["Si", 0.6667, 0.6667, 0.4145], ["Si", 0.8333, 0.0, 0.4145], ["Si", 0.6667, 0.1667, 0.4145], ["Si", 0.8333, 0.5, 0.4145], ["Si", 0.0, 0.8333, 0.4145], ["Si", 0.0, 0.3333, 0.4145], ["C", 1.0, 0.5, 0.4014], ["C", 0.1667, 0.8333, 0.4014], ["C", 0.0, 0.0, 0.4014], ["C", 0.1667, 0.3333, 0.4014], ["C", 0.3333, 0.6667, 0.4014], ["C", 0.3333, 0.1667, 0.4014], ["C", 0.5, 0.5, 0.4014], ["C", 0.6667, 0.8333, 0.4014], ["C", 0.5, 1.0, 0.4014], ["C", 0.6667, 0.3333, 0.4014], ["C", 0.8333, 0.6667, 0.4014], ["C", 0.8333, 0.1667, 0.4014], ["Si", 1.0, 0.5, 0.3619], ["Si", 0.1667, 0.8333, 0.3619], ["Si", 0.0, 0.0, 0.3619], ["Si", 0.1667, 0.3333, 0.3619], ["Si", 0.3333, 0.6667, 0.3619], ["Si", 0.3333, 0.1667, 0.3619], ["Si", 0.5, 0.5, 0.3619], ["Si", 0.6667, 0.8333, 0.3619], ["Si", 0.5, 1.0, 0.3619], ["Si", 0.6667, 0.3333, 0.3619], ["Si", 0.8333, 0.6667, 0.3619], ["Si", 0.8333, 0.1667, 0.3619], ["C", 0.1667, 0.6667, 0.3487], ["C", 0.3333, 0.0, 0.3487], ["C", 0.1667, 0.1667, 0.3487], ["C", 0.3333, 0.5, 0.3487], ["C", 0.5, 0.8333, 0.3487], ["C", 0.5, 0.3333, 0.3487], ["C", 0.6667, 0.6667, 0.3487], ["C", 0.8333, 0.0, 0.3487], ["C", 0.6667, 0.1667, 0.3487], ["C", 0.8333, 0.5, 0.3487], ["C", 0.0, 0.8333, 0.3487], ["C", 0.0, 0.3333, 0.3487], ["H", 0.1667, 0.6667, 0.3264], ["H", 0.3333, 0.0, 0.3264], ["H", 0.1667, 0.1667, 0.3264], ["H", 0.3333, 0.5, 0.3264], ["H", 0.5, 0.8333, 0.3264], ["H", 0.5, 0.3333, 0.3264], ["H", 0.6667, 0.6667, 0.3264], ["H", 0.8333, 0.0, 0.3264], ["H", 0.6667, 0.1667, 0.3264], ["H", 0.8333, 0.5, 0.3264], ["H", 0.0, 0.8333, 0.3264], ["H", 0.0, 0.3333, 0.3264], ["Si", 0.9972, 0.4986, 0.0005], ["Si", 0.1694, 0.8364, 0.9985], ["Si", 0.9998, 0.0033, 0.0118], ["Si", 0.1575, 0.331, 0.0006], ["Si", 0.3351, 0.6635, 0.9961], ["Si", 0.326, 0.1658, 0.996], ["Si", 0.5004, 0.5003, 0.9979], ["Si", 0.6825, 0.8427, 0.9976], ["Si", 0.4984, 0.9961, 0.9994], ["Si", 0.6626, 0.3291, 0.9965], ["Si", 0.8332, 0.6668, 0.999], ["Si", 0.8319, 0.1688, 0.0042], ["C", 0.1677, 0.6682, 0.0118], ["C", 0.3327, 0.0018, 0.0121], ["C", 0.167, 0.1698, 0.0143], ["C", 0.331, 0.497, 0.0119], ["C", 0.5043, 0.8314, 0.0114], ["C", 0.4969, 0.3312, 0.0112], ["C", 0.6681, 0.6686, 0.0119], ["C", 0.8338, 0.0045, 0.0161], ["C", 0.6624, 0.1653, 0.0132], ["C", 0.8296, 0.4988, 0.0123], ["C", 0.0002, 0.8344, 0.0132], ["C", 0.9975, 0.3354, 0.0152], ["Si", 0.1681, 0.6675, 0.0516], ["Si", 0.3339, 0.0006, 0.0517], ["Si", 0.1689, 0.1689, 0.0537], ["Si", 0.3335, 0.5003, 0.0516], ["Si", 0.5003, 0.832, 0.0513], ["Si", 0.4997, 0.3327, 0.0511], ["Si", 0.6658, 0.6662, 0.0517], ["Si", 0.8318, 0.0004, 0.0547], ["Si", 0.6659, 0.1669, 0.0526], ["Si", 0.8314, 0.4992, 0.0519], ["Si", 0.0001, 0.8318, 0.0534], ["Si", 0.9996, 0.3341, 0.0536], ["C", 0.1667, 0.5, 0.0656], ["C", 0.3333, 0.8333, 0.0656], ["C", 0.1667, 1.0, 0.0656], ["C", 0.3333, 0.3333, 0.0656], ["C", 0.5, 0.6667, 0.0656], ["C", 0.5, 0.1667, 0.0656], ["C", 0.6667, 0.5, 0.0656], ["C", 0.8333, 0.8333, 0.0656], ["C", 0.6667, 1.0, 0.0656], ["C", 0.8333, 0.3333, 0.0656], ["C", 0.0, 0.6667, 0.0656], ["C", 0.0, 0.1667, 0.0656], ["Si", 0.1667, 0.5, 0.1051], ["Si", 0.3333, 0.8333, 0.1051], ["Si", 0.1667, 1.0, 0.1051], ["Si", 0.3333, 0.3333, 0.1051], ["Si", 0.5, 0.6667, 0.1051], ["Si", 0.5, 0.1667, 0.1051], ["Si", 0.6667, 0.5, 0.1051], ["Si", 0.8333, 0.8333, 0.1051], ["Si", 0.6667, 1.0, 0.1051], ["Si", 0.8333, 0.3333, 0.1051], ["Si", 0.0, 0.6667, 0.1051], ["Si", 0.0, 0.1667, 0.1051], ["C", 0.1667, 0.6667, 0.1183], ["C", 0.3333, 0.0, 0.1183], ["C", 0.1667, 0.1667, 0.1183], ["C", 0.3333, 0.5, 0.1183], ["C", 0.5, 0.8333, 0.1183], ["C", 0.5, 0.3333, 0.1183], ["C", 0.6667, 0.6667, 0.1183], ["C", 0.8333, 0.0, 0.1183], ["C", 0.6667, 0.1667, 0.1183], ["C", 0.8333, 0.5, 0.1183], ["C", 0.0, 0.8333, 0.1183], ["C", 0.0, 0.3333, 0.1183], ["Si", 0.1667, 0.6667, 0.1577], ["Si", 0.3333, 0.0, 0.1577], ["Si", 0.1667, 0.1667, 0.1577], ["Si", 0.3333, 0.5, 0.1577], ["Si", 0.5, 0.8333, 0.1577], ["Si", 0.5, 0.3333, 0.1577], ["Si", 0.6667, 0.6667, 0.1577], ["Si", 0.8333, 0.0, 0.1577], ["Si", 0.6667, 0.1667, 0.1577], ["Si", 0.8333, 0.5, 0.1577], ["Si", 0.0, 0.8333, 0.1577], ["Si", 0.0, 0.3333, 0.1577], ["C", 1.0, 0.5, 0.1707], ["C", 0.1667, 0.8333, 0.1707], ["C", 0.0, 0.0, 0.1707], ["C", 0.1667, 0.3333, 0.1707], ["C", 0.3333, 0.6667, 0.1707], ["C", 0.3333, 0.1667, 0.1707], ["C", 0.5, 0.5, 0.1707], ["C", 0.6667, 0.8333, 0.1707], ["C", 0.5, 1.0, 0.1707], ["C", 0.6667, 0.3333, 0.1707], ["C", 0.8333, 0.6667, 0.1707], ["C", 0.8333, 0.1667, 0.1707], ["Si", 1.0, 0.5, 0.2103], ["Si", 0.1667, 0.8333, 0.2103], ["Si", 0.0, 0.0, 0.2103], ["Si", 0.1667, 0.3333, 0.2103], ["Si", 0.3333, 0.6667, 0.2103], ["Si", 0.3333, 0.1667, 0.2103], ["Si", 0.5, 0.5, 0.2103], ["Si", 0.6667, 0.8333, 0.2103], ["Si", 0.5, 1.0, 0.2103], ["Si", 0.6667, 0.3333, 0.2103], ["Si", 0.8333, 0.6667, 0.2103], ["Si", 0.8333, 0.1667, 0.2103], ["C", 0.1667, 0.6667, 0.2235], ["C", 0.3333, 0.0, 0.2235], ["C", 0.1667, 0.1667, 0.2235], ["C", 0.3333, 0.5, 0.2235], ["C", 0.5, 0.8333, 0.2235], ["C", 0.5, 0.3333, 0.2235], ["C", 0.6667, 0.6667, 0.2235], ["C", 0.8333, 0.0, 0.2235], ["C", 0.6667, 0.1667, 0.2235], ["C", 0.8333, 0.5, 0.2235], ["C", 0.0, 0.8333, 0.2235], ["C", 0.0, 0.3333, 0.2235], ["H", 0.1667, 0.6667, 0.2458], ["H", 0.3333, 0.0, 0.2458], ["H", 0.1667, 0.1667, 0.2458], ["H", 0.3333, 0.5, 0.2458], ["H", 0.5, 0.8333, 0.2458], ["H", 0.5, 0.3333, 0.2458], ["H", 0.6667, 0.6667, 0.2458], ["H", 0.8333, 0.0, 0.2458], ["H", 0.6667, 0.1667, 0.2458], ["H", 0.8333, 0.5, 0.2458], ["H", 0.0, 0.8333, 0.2458], ["H", 0.0, 0.3333, 0.2458], ["La", 0.8001, 0.077, 0.7397], ["N", 0.6316, 0.8449, 0.6094], ["O", 0.3532, 0.8707, 0.6623], ["La", 0.1266, 0.3479, 0.8356], ["O", 0.0185, 0.1578, 0.9214], ["O", 0.876, 0.613, 0.7748], ["La", 0.9501, 0.9699, 0.8133], ["La", 0.019, 0.3753, 0.6388], ["O", 0.6467, 0.1125, 0.8142], ["La", 0.2655, 0.2197, 0.6307], ["O", 0.8518, 0.6836, 0.9652], ["O", 0.9809, 0.8106, 0.8418], ["O", 0.5085, 0.5037, 0.9637], ["O", 0.3316, 0.8316, 0.9032], ["N", 0.1738, 0.0155, 0.6639], ["O", 0.9194, 0.9082, 0.7306], ["O", 0.68, 0.7082, 0.6592], ["O", 0.1354, 0.6659, 0.8591], ["O", 0.41, 0.664, 0.687], ["O", 0.0071, 0.6148, 0.7135], ["La", 0.0048, 0.9579, 0.9482], ["O", 0.3663, 0.4732, 0.7676], ["O", 0.6828, 0.3381, 0.6066], ["O", 0.7019, 0.7445, 0.8121], ["O", 0.2059, 0.5115, 0.9015], ["La", 0.7313, 0.3384, 0.797], ["La", 0.597, 0.1145, 0.6289], ["La", 0.7239, 0.6999, 0.8593], ["O", 0.8087, 0.9523, 0.8576], ["La", 0.1813, 0.905, 0.8728], ["La", 0.386, 0.0727, 0.6907], ["La", 0.2919, 0.3866, 0.9336], ["N", 0.3347, 0.6545, 0.9607], ["La", 0.912, 0.4568, 0.8693], ["Hf", 0.3765, 0.7765, 0.7472], ["N", 0.5905, 0.836, 0.751], ["Hf", 0.348, 0.6804, 0.8755], ["N", 0.2987, 0.8717, 0.7212], ["Hf", 0.9801, 0.0829, 0.8821], ["O", 0.4103, 0.0891, 0.8566], ["O", 0.6326, 0.2687, 0.6696], ["La", 0.4001, 0.0206, 0.8082], ["O", 0.1659, 0.3462, 0.6068], ["La", 0.8625, 0.2569, 0.9395], ["N", 0.1464, 0.1492, 0.8558], ["La", 0.4533, 0.3221, 0.8563], ["La", 0.3458, 0.4427, 0.7125], ["O", 0.9908, 0.9011, 0.901], ["N", 0.6614, 0.3145, 0.9609], ["O", 0.06, 0.2109, 0.7948], ["N", 0.8326, 0.1672, 0.6129], ["La", 0.8382, 0.9242, 0.6339], ["La", 0.0667, 0.4253, 0.7614], ["La", 0.7711, 0.4286, 0.7136], ["La", 0.0585, 0.6893, 0.8106], ["O", 0.4718, 0.3377, 0.9074], ["O", 0.195, 0.3298, 0.6695], ["Hf", 0.2343, 0.7006, 0.6914], ["La", 0.464, 0.7149, 0.8086], ["O", 0.9888, 0.4781, 0.9671], ["O", 0.3675, 0.5321, 0.8453], ["N", 0.3804, 0.1092, 0.6064], ["La", 0.6977, 0.5076, 0.9335], ["O", 0.9287, 0.2413, 0.8683], ["O", 0.9878, 0.4434, 0.8125], ["N", 0.2889, 0.1555, 0.9614], ["La", 0.6976, 0.5146, 0.6381], ["O", 0.8864, 0.4718, 0.915], ["N", 0.8651, 0.7061, 0.6113], ["O", 0.2993, 0.1923, 0.7208], ["N", 0.7489, 0.8898, 0.9642], ["O", 0.2416, 0.5846, 0.7286], ["O", 0.0087, 0.521, 0.6059], ["La", 0.5517, 0.8382, 0.9357], ["N", 0.4917, 0.4801, 0.6122], ["La", 0.4476, 0.6583, 0.6366], ["O", 0.076, 0.2573, 0.7348], ["La", 0.4526, 0.126, 0.9329], ["O", 0.8109, 0.0283, 0.6898], ["N", 0.2814, 0.7595, 0.7844], ["La", 0.2631, 0.2176, 0.7698], ["O", 0.1551, 0.8411, 0.9647], ["O", 0.1407, 0.9585, 0.7887], ["O", 0.0984, 0.6056, 0.6598], ["La", 0.0628, 0.1016, 0.696], ["La", 0.6238, 0.5762, 0.7709], ["O", 0.0468, 0.02, 0.6064], ["La", 0.0534, 0.8041, 0.7431], ["N", 0.4427, 0.8372, 0.8439], ["La", 0.1471, 0.8124, 0.6305], ["N", 0.6205, 0.5351, 0.7234], ["O", 0.3123, 0.7027, 0.6049], ["O", 0.662, 0.0911, 0.9124], ["N", 0.7097, 0.4685, 0.8516], ["N", 0.8093, 0.2962, 0.7493], ["La", 0.6775, 0.7706, 0.7049], ["O", 0.5369, 0.7093, 0.8929], ["La", 0.147, 0.6533, 0.9353], ["La", 0.6372, 0.0461, 0.8624], ["O", 0.5002, 0.9942, 0.9656], ["O", 0.1199, 0.3061, 0.9678], ["N", 0.4786, 0.272, 0.7968]]}, "structure_after_r2scan": {"lattice_angstrom": [[9.228, 5.328, 0.0], [-9.228, 5.328, 0.0], [0.0, 0.0, 47.893]], "sites_fractional": [["Si", 0.9971, 0.5004, 0.5726], ["Si", 0.1636, 0.8324, 0.5608], ["Si", 0.0134, 0.0069, 0.5722], ["Si", 0.1706, 0.3386, 0.5727], ["Si", 0.3299, 0.6743, 0.5723], ["Si", 0.348, 0.1543, 0.5702], ["Si", 0.5007, 0.4948, 0.5761], ["Si", 0.6561, 0.8352, 0.5752], ["Si", 0.4824, 0.0074, 0.5709], ["Si", 0.6722, 0.3343, 0.5729], ["Si", 0.8365, 0.6725, 0.5755], ["Si", 0.836, 0.1652, 0.5761], ["C", 0.1622, 0.6642, 0.5576], ["C", 0.3258, 0.9937, 0.5526], ["C", 0.1787, 0.1726, 0.5599], ["C", 0.3367, 0.506, 0.5608], ["C", 0.4945, 0.8393, 0.5594], ["C", 0.5041, 0.3318, 0.5596], ["C", 0.6647, 0.6677, 0.5616], ["C", 0.8369, 0.9995, 0.5615], ["C", 0.6664, 0.1647, 0.5602], ["C", 0.8338, 0.5036, 0.5597], ["C", 0.9985, 0.8353, 0.5583], ["C", 0.0, 0.3332, 0.5601], ["Si", 0.1659, 0.6652, 0.5182], ["Si", 0.3333, 0.9999, 0.5156], ["Si", 0.1696, 0.1686, 0.52], ["Si", 0.3351, 0.5018, 0.5207], ["Si", 0.4998, 0.8349, 0.5201], ["Si", 0.5008, 0.334, 0.5201], ["Si", 0.6658, 0.6661, 0.5215], ["Si", 0.8337, 0.9999, 0.5211], ["Si", 0.6673, 0.1656, 0.5205], ["Si", 0.8322, 0.5001, 0.5204], ["Si", 0.998, 0.8332, 0.5185], ["Si", 0.9989, 0.3326, 0.5205], ["C", 0.1667, 0.5, 0.5066], ["C", 0.3333, 0.8333, 0.5066], ["C", 0.1667, 1.0, 0.5066], ["C", 0.3333, 0.3333, 0.5066], ["C", 0.5, 0.6667, 0.5066], ["C", 0.5, 0.1667, 0.5066], ["C", 0.6667, 0.5, 0.5066], ["C", 0.8333, 0.8333, 0.5066], ["C", 0.6667, 1.0, 0.5066], ["C", 0.8333, 0.3333, 0.5066], ["C", 0.0, 0.6667, 0.5066], ["C", 0.0, 0.1667, 0.5066], ["Si", 0.1667, 0.5, 0.467], ["Si", 0.3333, 0.8333, 0.467], ["Si", 0.1667, 1.0, 0.467], ["Si", 0.3333, 0.3333, 0.467], ["Si", 0.5, 0.6667, 0.467], ["Si", 0.5, 0.1667, 0.467], ["Si", 0.6667, 0.5, 0.467], ["Si", 0.8333, 0.8333, 0.467], ["Si", 0.6667, 1.0, 0.467], ["Si", 0.8333, 0.3333, 0.467], ["Si", 0.0, 0.6667, 0.467], ["Si", 0.0, 0.1667, 0.467], ["C", 0.1667, 0.6667, 0.4539], ["C", 0.3333, 0.0, 0.4539], ["C", 0.1667, 0.1667, 0.4539], ["C", 0.3333, 0.5, 0.4539], ["C", 0.5, 0.8333, 0.4539], ["C", 0.5, 0.3333, 0.4539], ["C", 0.6667, 0.6667, 0.4539], ["C", 0.8333, 0.0, 0.4539], ["C", 0.6667, 0.1667, 0.4539], ["C", 0.8333, 0.5, 0.4539], ["C", 0.0, 0.8333, 0.4539], ["C", 0.0, 0.3333, 0.4539], ["Si", 0.1667, 0.6667, 0.4145], ["Si", 0.3333, 0.0, 0.4145], ["Si", 0.1667, 0.1667, 0.4145], ["Si", 0.3333, 0.5, 0.4145], ["Si", 0.5, 0.8333, 0.4145], ["Si", 0.5, 0.3333, 0.4145], ["Si", 0.6667, 0.6667, 0.4145], ["Si", 0.8333, 0.0, 0.4145], ["Si", 0.6667, 0.1667, 0.4145], ["Si", 0.8333, 0.5, 0.4145], ["Si", 0.0, 0.8333, 0.4145], ["Si", 0.0, 0.3333, 0.4145], ["C", 1.0, 0.5, 0.4014], ["C", 0.1667, 0.8333, 0.4014], ["C", 0.0, 0.0, 0.4014], ["C", 0.1667, 0.3333, 0.4014], ["C", 0.3333, 0.6667, 0.4014], ["C", 0.3333, 0.1667, 0.4014], ["C", 0.5, 0.5, 0.4014], ["C", 0.6667, 0.8333, 0.4014], ["C", 0.5, 1.0, 0.4014], ["C", 0.6667, 0.3333, 0.4014], ["C", 0.8333, 0.6667, 0.4014], ["C", 0.8333, 0.1667, 0.4014], ["Si", 1.0, 0.5, 0.3619], ["Si", 0.1667, 0.8333, 0.3619], ["Si", 0.0, 0.0, 0.3619], ["Si", 0.1667, 0.3333, 0.3619], ["Si", 0.3333, 0.6667, 0.3619], ["Si", 0.3333, 0.1667, 0.3619], ["Si", 0.5, 0.5, 0.3619], ["Si", 0.6667, 0.8333, 0.3619], ["Si", 0.5, 1.0, 0.3619], ["Si", 0.6667, 0.3333, 0.3619], ["Si", 0.8333, 0.6667, 0.3619], ["Si", 0.8333, 0.1667, 0.3619], ["C", 0.1667, 0.6667, 0.3487], ["C", 0.3333, 0.0, 0.3487], ["C", 0.1667, 0.1667, 0.3487], ["C", 0.3333, 0.5, 0.3487], ["C", 0.5, 0.8333, 0.3487], ["C", 0.5, 0.3333, 0.3487], ["C", 0.6667, 0.6667, 0.3487], ["C", 0.8333, 0.0, 0.3487], ["C", 0.6667, 0.1667, 0.3487], ["C", 0.8333, 0.5, 0.3487], ["C", 0.0, 0.8333, 0.3487], ["C", 0.0, 0.3333, 0.3487], ["H", 0.1667, 0.6667, 0.3264], ["H", 0.3333, 0.0, 0.3264], ["H", 0.1667, 0.1667, 0.3264], ["H", 0.3333, 0.5, 0.3264], ["H", 0.5, 0.8333, 0.3264], ["H", 0.5, 0.3333, 0.3264], ["H", 0.6667, 0.6667, 0.3264], ["H", 0.8333, 0.0, 0.3264], ["H", 0.6667, 0.1667, 0.3264], ["H", 0.8333, 0.5, 0.3264], ["H", 0.0, 0.8333, 0.3264], ["H", 0.0, 0.3333, 0.3264], ["Si", 0.9952, 0.4963, 0.0003], ["Si", 0.1694, 0.8347, 0.9986], ["Si", 0.9996, 0.0001, 0.0117], ["Si", 0.1574, 0.3272, 0.0003], ["Si", 0.3342, 0.6612, 0.996], ["Si", 0.328, 0.1648, 0.9963], ["Si", 0.5014, 0.4997, 0.9982], ["Si", 0.6808, 0.8419, 0.9979], ["Si", 0.4963, 0.9926, 0.9991], ["Si", 0.6629, 0.3289, 0.9961], ["Si", 0.8327, 0.6657, 0.9988], ["Si", 0.8314, 0.1641, 0.0082], ["C", 0.1664, 0.6653, 0.0116], ["C", 0.3333, 0.0002, 0.0122], ["C", 0.1665, 0.1666, 0.0141], ["C", 0.3305, 0.4946, 0.0117], ["C", 0.5028, 0.8299, 0.0115], ["C", 0.4982, 0.3307, 0.0113], ["C", 0.6682, 0.6682, 0.012], ["C", 0.834, 0.0008, 0.0168], ["C", 0.663, 0.1632, 0.0123], ["C", 0.8293, 0.4975, 0.0122], ["C", 0.0001, 0.8319, 0.0133], ["C", 0.9972, 0.3327, 0.0149], ["Si", 0.1677, 0.6672, 0.0514], ["Si", 0.3337, 0.9999, 0.0516], ["Si", 0.1689, 0.1681, 0.0536], ["Si", 0.3332, 0.4995, 0.0514], ["Si", 0.4996, 0.8312, 0.0512], ["Si", 0.5001, 0.3328, 0.051], ["Si", 0.6656, 0.666, 0.0516], ["Si", 0.832, 0.9995, 0.0554], ["Si", 0.6654, 0.1666, 0.0528], ["Si", 0.8311, 0.4993, 0.0517], ["Si", 0.0002, 0.8316, 0.0535], ["Si", 1.0, 0.3341, 0.0539], ["C", 0.1667, 0.5, 0.0656], ["C", 0.3333, 0.8333, 0.0656], ["C", 0.1667, 1.0, 0.0656], ["C", 0.3333, 0.3333, 0.0656], ["C", 0.5, 0.6667, 0.0656], ["C", 0.5, 0.1667, 0.0656], ["C", 0.6667, 0.5, 0.0656], ["C", 0.8333, 0.8333, 0.0656], ["C", 0.6667, 1.0, 0.0656], ["C", 0.8333, 0.3333, 0.0656], ["C", 0.0, 0.6667, 0.0656], ["C", 0.0, 0.1667, 0.0656], ["Si", 0.1667, 0.5, 0.1051], ["Si", 0.3333, 0.8333, 0.1051], ["Si", 0.1667, 1.0, 0.1051], ["Si", 0.3333, 0.3333, 0.1051], ["Si", 0.5, 0.6667, 0.1051], ["Si", 0.5, 0.1667, 0.1051], ["Si", 0.6667, 0.5, 0.1051], ["Si", 0.8333, 0.8333, 0.1051], ["Si", 0.6667, 1.0, 0.1051], ["Si", 0.8333, 0.3333, 0.1051], ["Si", 0.0, 0.6667, 0.1051], ["Si", 0.0, 0.1667, 0.1051], ["C", 0.1667, 0.6667, 0.1183], ["C", 0.3333, 0.0, 0.1183], ["C", 0.1667, 0.1667, 0.1183], ["C", 0.3333, 0.5, 0.1183], ["C", 0.5, 0.8333, 0.1183], ["C", 0.5, 0.3333, 0.1183], ["C", 0.6667, 0.6667, 0.1183], ["C", 0.8333, 0.0, 0.1183], ["C", 0.6667, 0.1667, 0.1183], ["C", 0.8333, 0.5, 0.1183], ["C", 0.0, 0.8333, 0.1183], ["C", 0.0, 0.3333, 0.1183], ["Si", 0.1667, 0.6667, 0.1577], ["Si", 0.3333, 0.0, 0.1577], ["Si", 0.1667, 0.1667, 0.1577], ["Si", 0.3333, 0.5, 0.1577], ["Si", 0.5, 0.8333, 0.1577], ["Si", 0.5, 0.3333, 0.1577], ["Si", 0.6667, 0.6667, 0.1577], ["Si", 0.8333, 0.0, 0.1577], ["Si", 0.6667, 0.1667, 0.1577], ["Si", 0.8333, 0.5, 0.1577], ["Si", 0.0, 0.8333, 0.1577], ["Si", 0.0, 0.3333, 0.1577], ["C", 1.0, 0.5, 0.1707], ["C", 0.1667, 0.8333, 0.1707], ["C", 0.0, 0.0, 0.1707], ["C", 0.1667, 0.3333, 0.1707], ["C", 0.3333, 0.6667, 0.1707], ["C", 0.3333, 0.1667, 0.1707], ["C", 0.5, 0.5, 0.1707], ["C", 0.6667, 0.8333, 0.1707], ["C", 0.5, 1.0, 0.1707], ["C", 0.6667, 0.3333, 0.1707], ["C", 0.8333, 0.6667, 0.1707], ["C", 0.8333, 0.1667, 0.1707], ["Si", 1.0, 0.5, 0.2103], ["Si", 0.1667, 0.8333, 0.2103], ["Si", 0.0, 0.0, 0.2103], ["Si", 0.1667, 0.3333, 0.2103], ["Si", 0.3333, 0.6667, 0.2103], ["Si", 0.3333, 0.1667, 0.2103], ["Si", 0.5, 0.5, 0.2103], ["Si", 0.6667, 0.8333, 0.2103], ["Si", 0.5, 1.0, 0.2103], ["Si", 0.6667, 0.3333, 0.2103], ["Si", 0.8333, 0.6667, 0.2103], ["Si", 0.8333, 0.1667, 0.2103], ["C", 0.1667, 0.6667, 0.2235], ["C", 0.3333, 0.0, 0.2235], ["C", 0.1667, 0.1667, 0.2235], ["C", 0.3333, 0.5, 0.2235], ["C", 0.5, 0.8333, 0.2235], ["C", 0.5, 0.3333, 0.2235], ["C", 0.6667, 0.6667, 0.2235], ["C", 0.8333, 0.0, 0.2235], ["C", 0.6667, 0.1667, 0.2235], ["C", 0.8333, 0.5, 0.2235], ["C", 0.0, 0.8333, 0.2235], ["C", 0.0, 0.3333, 0.2235], ["H", 0.1667, 0.6667, 0.2458], ["H", 0.3333, 0.0, 0.2458], ["H", 0.1667, 0.1667, 0.2458], ["H", 0.3333, 0.5, 0.2458], ["H", 0.5, 0.8333, 0.2458], ["H", 0.5, 0.3333, 0.2458], ["H", 0.6667, 0.6667, 0.2458], ["H", 0.8333, 0.0, 0.2458], ["H", 0.6667, 0.1667, 0.2458], ["H", 0.8333, 0.5, 0.2458], ["H", 0.0, 0.8333, 0.2458], ["H", 0.0, 0.3333, 0.2458], ["La", 0.8133, 0.0704, 0.756], ["N", 0.6286, 0.8428, 0.6101], ["O", 0.3374, 0.8464, 0.6625], ["La", 0.0974, 0.3196, 0.832], ["O", 0.0151, 0.1553, 0.9207], ["O", 0.8775, 0.6087, 0.7736], ["La", 0.9523, 0.9406, 0.8162], ["La", 0.0217, 0.3607, 0.6382], ["O", 0.6437, 0.0996, 0.8126], ["La", 0.2681, 0.2039, 0.6309], ["O", 0.8509, 0.6819, 0.9651], ["O", 0.9669, 0.7672, 0.8453], ["O", 0.5123, 0.5059, 0.9641], ["O", 0.3266, 0.8085, 0.9027], ["N", 0.176, 0.0139, 0.6643], ["O", 0.9033, 0.8958, 0.7315], ["O", 0.6779, 0.6958, 0.6578], ["O", 0.1372, 0.6348, 0.8575], ["O", 0.4099, 0.6519, 0.6851], ["O", 0.0065, 0.5783, 0.7187], ["La", 0.0216, 0.9724, 0.9493], ["O", 0.3917, 0.4609, 0.7666], ["O", 0.6803, 0.3279, 0.6069], ["O", 0.6977, 0.7335, 0.813], ["O", 0.1931, 0.4947, 0.9041], ["La", 0.7032, 0.3266, 0.797], ["La", 0.6125, 0.1001, 0.6307], ["La", 0.6997, 0.6688, 0.8589], ["O", 0.8028, 0.9241, 0.863], ["La", 0.1792, 0.8761, 0.8739], ["La", 0.3773, 0.055, 0.691], ["La", 0.3007, 0.3938, 0.934], ["N", 0.3339, 0.6515, 0.9606], ["La", 0.8988, 0.4441, 0.8673], ["Hf", 0.3796, 0.7647, 0.7476], ["N", 0.5939, 0.8224, 0.7518], ["Hf", 0.3362, 0.6491, 0.8762], ["N", 0.2926, 0.8517, 0.7213], ["Hf", 0.9818, 0.0693, 0.8825], ["O", 0.4034, 0.0618, 0.8587], ["O", 0.6244, 0.2486, 0.6702], ["La", 0.3925, 0.9887, 0.8094], ["O", 0.1739, 0.3402, 0.607], ["La", 0.8655, 0.2574, 0.9363], ["N", 0.1286, 0.1239, 0.8521], ["La", 0.4313, 0.2901, 0.8545], ["La", 0.36, 0.4322, 0.7128], ["O", 0.0255, 0.9142, 0.9035], ["N", 0.6605, 0.3121, 0.9604], ["O", 0.017, 0.1596, 0.7929], ["N", 0.8388, 0.1655, 0.612], ["La", 0.8438, 0.9113, 0.6325], ["La", 0.0431, 0.4355, 0.7551], ["La", 0.7547, 0.4043, 0.7116], ["La", 0.0523, 0.6678, 0.8099], ["O", 0.4669, 0.3313, 0.908], ["O", 0.2006, 0.315, 0.6671], ["Hf", 0.2345, 0.6826, 0.6916], ["La", 0.4465, 0.6735, 0.809], ["O", 0.9845, 0.4695, 0.967], ["O", 0.3431, 0.4965, 0.8459], ["N", 0.4083, 0.0692, 0.6004], ["La", 0.6954, 0.5058, 0.9335], ["O", 0.9181, 0.2219, 0.8673], ["O", 0.9648, 0.421, 0.8104], ["N", 0.2924, 0.1559, 0.9617], ["La", 0.7015, 0.5066, 0.6376], ["O", 0.8823, 0.468, 0.9134], ["N", 0.8672, 0.6978, 0.6105], ["O", 0.2937, 0.1746, 0.723], ["N", 0.7488, 0.8985, 0.9649], ["O", 0.2576, 0.5753, 0.7285], ["O", 0.0115, 0.5185, 0.6063], ["La", 0.5476, 0.832, 0.9352], ["N", 0.495, 0.4705, 0.6118], ["La", 0.4484, 0.6438, 0.6355], ["O", 0.0637, 0.25, 0.7352], ["La", 0.4529, 0.1247, 0.9325], ["O", 0.8236, 0.0064, 0.6776], ["N", 0.2729, 0.7277, 0.7837], ["La", 0.2599, 0.2067, 0.7713], ["O", 0.1564, 0.8397, 0.9648], ["O", 0.1309, 0.926, 0.7884], ["O", 0.0816, 0.5868, 0.6618], ["La", 0.0566, 0.0989, 0.6968], ["La", 0.653, 0.6204, 0.7643], ["O", 0.058, 0.0169, 0.6054], ["La", 0.0508, 0.7961, 0.7421], ["N", 0.45, 0.807, 0.8448], ["La", 0.1448, 0.776, 0.6294], ["N", 0.6229, 0.5325, 0.7188], ["O", 0.3067, 0.6947, 0.6055], ["O", 0.6586, 0.0842, 0.9118], ["N", 0.6922, 0.4423, 0.8492], ["N", 0.7849, 0.2742, 0.7494], ["La", 0.6778, 0.7847, 0.701], ["O", 0.5173, 0.6705, 0.8961], ["La", 0.142, 0.6467, 0.9361], ["La", 0.6366, 0.0263, 0.8618], ["O", 0.4967, 0.9892, 0.9653], ["O", 0.1154, 0.2963, 0.9676], ["N", 0.4438, 0.2234, 0.8022]]}, "definitions": "The barrier for holes is the channel's valence edge less the insulator's, and that for electrons is the insulator's conduction edge less the channel's. By our own rule, the glass's valence edge passes over one filled level for every 20 anions, which in oxides usually puts it 0.2 to 0.7 eV under the highest, and with nitrogen can put it further. Its conduction edge passes over up to as many empty levels that are spread over fewer than ten atoms.", "run_times": ["r²SCAN and HSE06 on the channel's crystal (8 atoms): 8 s on 16 vCPUs (Intel Xeon).", "melt, quench and vibrations of the glass with PET-MAD, 6 runs (94 atoms): 1,644 to 1,760 s each on 4 vCPUs (AMD EPYC).", "r²SCAN relaxation of the glass in the DFT code, 6 runs (94 atoms): 402 to 1,306 s each on 16 vCPUs (AMD EPYC, Intel Xeon).", "levels of the glass in the DFT code, once with HSE06 and twice with dielectric-dependent PBE0, 6 runs (94 atoms): 404 to 981 s each on 16 vCPUs (AMD EPYC, Intel Xeon).", "melt and quench of the insulator on the channel with PET-MAD, 10 runs (270 atoms): 1,060 to 19,045 s each on 16 vCPUs (AMD EPYC).", "r²SCAN relaxation of the stack in the DFT code, 10 runs (366 atoms): 246 to 635 s each on 16 vCPUs (AMD EPYC, Intel Xeon)."]}